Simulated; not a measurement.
{"formula": "SmDyNBrCl2", "space_group": "C2/m", "property": "electric field gradients and quadrupole couplings", "method": {"name": "r²SCAN+rVV10", "program": "our DFT code", "known_error": "In our tests on 74 crystals, 83 quadrupole couplings of various elements lay typically 10% from the measured ones, and within 25% four times in five, though small ones can be far off."}, "notes": ["The gradients are for atoms at rest. Vzz is the tensor's principal value of largest size. A coupling is the size of eQVzz/h, for the isotope's tabulated quadrupole moment Q (Stone, IAEA, INDC(NDS)-0833, 2021). A site's number counts its element's sites in the structure's order.", "Any hyperfine field from the 4f moments of Sm and Dy is left out.", "The remaining notes are on the crystal's structure and ground state.", "Sm and Dy are calculated as trivalent, with their 4f electrons held in the core, so those moments and levels are left out. Their PAW files are pslibrary's, regenerated with an added f projector that was set by agreement with VASP.", "Sm's empty 4f level may really lie below the conduction band, and narrow the gap.", "The gap in r²SCAN+rVV10 is usually too narrow, unless a real 4f level lies inside it."], "caution": "Some of these results are doubtful; see the notes after them.", "values": {"sites": {"Sm": {"Vzz_1e21_V_per_m2": null}, "Dy": {"Vzz_1e21_V_per_m2": null}, "N": {"Vzz_1e21_V_per_m2": 1.78, "asymmetry": 0.27, "isotope": "14N", "quadrupole_coupling_size_MHz": 0.879, "highest_NQR_line_MHz": 0.718}, "Br": {"Vzz_1e21_V_per_m2": 3.3, "asymmetry": 0.95, "isotope": "79Br", "quadrupole_coupling_size_MHz": 24.6, "highest_NQR_line_MHz": 14.0}, "Cl1": {"Vzz_1e21_V_per_m2": 2.28, "asymmetry": 0.21, "Vzz_axis": "along c", "isotope": "35Cl", "quadrupole_coupling_size_MHz": 4.51, "highest_NQR_line_MHz": 2.27}, "Cl2": {"Vzz_1e21_V_per_m2": 3.59, "asymmetry": 0.06, "Vzz_axis": "at 56° to its shortest bond (to Dy)", "isotope": "35Cl", "quadrupole_coupling_size_MHz": 7.09, "highest_NQR_line_MHz": 3.55}}}, "structure": {"cell": {"a": 15.382, "b": 3.903, "c": 10.626, "beta": 117.94}, "sites": [["Sm", "4i", 0.1345, 0, 0.2874], ["Dy", "4i", 0.4096, 0, 0.0462], ["N", "4i", 0.4266, 0, 0.8485], ["Br", "4i", 0.3503, 0, 0.4815], ["Cl", "4i", 0.0603, 0, 0.7575], ["Cl", "4i", 0.2261, 0, 0.1087]], "relaxed_in": "r²SCAN+rVV10", "starting_structure": "a calculated one from the Open Quantum Materials Database"}, "ground_state": {"method": "r²SCAN+rVV10", "program": "our DFT code", "energy_above_hull_meV_per_atom": 0, "magnetic_order_without_4f_moments": "none"}, "notes_on_the_results": {"notes": ["In 10²¹ V/m², Vzz comes out as −13.9 (asymmetry 0.86) at Sm and +19.2 (asymmetry 0.49) at Dy. That isn't given as a value, since the 4f electrons are frozen as a round shell, which leaves out their own gradient.", "By Löwdin's projections, Cl1's p orbital along the axis of Vzz holds 1.79 electrons, and the two across it 1.81 each on average; Cl2's p orbital along the axis of Vzz holds 1.78 electrons, and the two across it 1.82 each on average. These counts move charge from anions to cations, so they compare only between sites with like neighbours, and to about 0.03 electron. In our tests an imbalance of under 0.2 electron followed the gradient poorly.", "Where the asymmetry is near 1, Vzz's sign and axis say little.", "The remaining notes are on the crystal's structure and ground state.", "The crystal's strongest bonds, judged by their lengths, formed layers before its relaxation, and now form a three-dimensional network."]}, "run_times": {"this_property": ["Our DFT code, r²SCAN+rVV10 single point with electric field gradients (12 atoms, 144 k-points): 11 s on 16 vCPUs (Intel Xeon).", "Our DFT code, r²SCAN+rVV10 single point (12 atoms, 144 k-points): 24 s on 16 vCPUs (Intel Xeon).", "Together these used 9.3 vCPU-minutes."]}}